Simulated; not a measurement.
{"formula": "PbHgF6", "space_group": "R-3", "property": "orbital make-up of the electronic states", "method": {"name": "r²SCAN, with Löwdin's projections of the states", "program": "our DFT code", "known_error": "In our tests on 61 crystals, our DFT code and VASP agreed within 0.05 eV on a centre and 1 point on a share nine times in ten, but another choice of orbitals often changes a share by 10 to 60% of itself, and typically moves a centre by 0.1 eV, or by 0.3 for an early metal's d and 0.7 for a metal's p."}, "notes": ["Our DFT code projects the states on free atoms' orbitals, made orthogonal by Löwdin's method, and our own script averages over energy, so counts and shares are approximate.", "A shell's centre is the mean energy of the middle 80% of its filled states, over all its element's atoms, and its marks are the means around their 10% and 90% points. Its count includes its share of the bonds, so a formally empty shell has one too.", "What a shell has below the lowest energy that is counted, as in the 2s bands of N, O and F, is left out, so its count can be short.", "Energies are from the valence-band top, and states are counted down to −12 eV, or −17 for Pb 6s and Hg 5d. A shell may have gaps between its marks, so its centre is a mean and needn't be a level. Weight in a distant band can pull a mark far out, and the centre too.", "The shares of the highest filled and the lowest empty state are means over any states that are degenerate with them. Those within 0.3 eV can differ, since a flatter band nearby can outweigh that state.", "These states are calculated without spin–orbit coupling, which would split Hg 5d and Pb 6p.", "The remaining notes are on the crystal's structure and ground state.", "The gap of a halide in r²SCAN is typically 25 to 35% too narrow, by our tests.", "With spin–orbit coupling a gap in r²SCAN is usually too narrow, so it needn't be nearer the real one than the gap without."], "caution": "Some of these results are doubtful; see the notes after them.", "values": {"filled_shells": {"Pb 6s": {"electrons_per_atom": 0.8, "centre_eV": -6.73, "lower_mark_eV": -6.9, "upper_mark_eV": -4.5}, "Pb 6p": {"electrons_per_atom": 0.6, "centre_eV": -3.26, "lower_mark_eV": -4.7, "upper_mark_eV": -1.7}, "Hg 5d": {"electrons_per_atom": 9.9, "centre_eV": -3.24, "lower_mark_eV": -4.7, "upper_mark_eV": -0.6}, "F 2p": {"electrons_per_atom": 5.6, "centre_eV": -2.06, "lower_mark_eV": -4.3, "upper_mark_eV": -0.9}}, "shares_within_0.3_eV_of_the_valence_band_top_percent": {"F 2p": 63, "Hg 5d": 34, "the rest": 2}, "shares_within_0.3_eV_of_the_conduction_band_bottom_percent": {"Pb 6s": 32, "F 2p": 27, "Pb 6p": 1, "the rest": 40}, "shares_of_the_highest_filled_state_percent": {"F 2p": 64, "Hg 5d": 34, "the rest": 2}, "shares_of_the_lowest_empty_state_percent": {"Pb 6s": 32, "F 2p": 25, "the rest": 43}}, "structure": {"cell": {"a": 5.298, "c": 15.793}, "sites": [["Pb", "3a", 0, 0, 0], ["Hg", "3b", 0, 0, 0.5], ["F", "18f", 0.0002, 0.3171, 0.9223]], "relaxed_in": "r²SCAN", "starting_structure": "a calculated one from the Materials Project"}, "ground_state": {"method": "r²SCAN", "program": "our DFT code", "energy_above_hull_meV_per_atom": 0, "magnetic_order": "none"}, "notes_on_the_results": {"notes": ["The rest of the states lies in shells that aren't named, such as most elements' outer s, or in no orbital, as between the atoms. At the conduction-band bottom it is so large that the named shells are a poor description. Most metals' empty p shells aren't projected on, so their neighbours' counts and shares take in part of that weight."]}, "run_times": {"this_property": ["Our DFT code, r²SCAN single point with density of states (8 atoms, 6×6×6 k-mesh, 13×13×13 k-mesh for the density of states): 15 s on 16 vCPUs (Intel Xeon)."]}}